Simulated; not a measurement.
{"material": "Al₃Sc(111) on RuO₂(110) (rutile structure)", "family": "metal films on ceramics with which they would react", "design": {"metal": "Al3Sc(111)", "substrate": "RuO2(110)"}, "interface": "Al₃Sc(111) on RuO₂(110) (rutile structure)", "metal_structure": "L1₂", "model": "A clean film on a clean face, at 0 K. It is strained to a common cell with at least six of its atoms to a layer, and never to a smaller one or a multiple of that, even where the two lattices match, so it usually meets the face at many different sites. The work of adhesion is the work to part them, or twice the metal's surface energy if that is less. The contact angle follows from it by the Young–Dupré equation.", "method": "r²SCAN+rVV10 with PAW at 450 eV, in the DFT code. The learned potential PET-MAD searched for the face's reconstruction and the film's placing, and DFT relaxed the lowest that it found, with the ceramic's lower half held and the film's outer layers rigid. There is no dipole correction. Each material's crystal and surface energy, and an insulator's band edges, were calculated once beforehand, and aren't among this design's timed runs.", "check_against_measurements": {"summary": "This method failed its check. On 45 pairs that would react, changes in the work of adhesion were 1.3 J/m² from those of liquid drops, mostly read at second hand, where 0.45 was allowed and predicting none gives 0.94. Under half of the large changes had the right sign. The drops' works were divided by 0.78, for temperature. A real drop lies on the products of its reaction, while this film lies on the unreacted crystal. The angle was not scored, and the height and any barrier are unchecked.", "properties": {}}, "warnings": ["To fit the cell, the film is strained by over 7% in one direction, far more than a thick film would hold. The work to part is that strained film's, while the metal's surface energy, which sets the contact angle and caps the work of adhesion, is the unstrained one.", "The film is perfectly ordered, and none of its elements is let gather at a face. Its contact angle is only formal."], "caution": "Some of these results are doubtful; see the notes after them.", "work_of_adhesion_J_per_m2": 3.0, "work_to_part_J_per_m2": 3.98, "work_to_part_before_sides_relax_J_per_m2": 6.91, "work_to_part_by_PET_MAD_J_per_m2": 3.48, "given_back_as_sides_relax_J_per_m2": {"film": 0.44, "ceramic": 2.48}, "contact_angle_degrees": 0, "metal_surface_energy_J_per_m2": 1.5, "ceramic_surface_energy_mean_of_both_faces_J_per_m2": 1.71, "first_layer_above_highest_ceramic_atom_angstrom": 0.69, "first_layer_to_nearest_ceramic_atom": {"Al–O": {"least_angstrom": 1.74, "mean_angstrom": 2.21, "film_atoms": 6, "film_atoms_near_the_least": 4, "near_means_within_angstrom": 0.35}, "Al–Ru": {"least_angstrom": 2.53, "mean_angstrom": 2.75, "film_atoms": 6, "film_atoms_near_the_least": 5, "near_means_within_angstrom": 0.35}, "Sc–O": {"least_angstrom": 2.07, "mean_angstrom": 2.07, "film_atoms": 2, "film_atoms_near_the_least": 2, "near_means_within_angstrom": 0.35}, "Sc–Ru": {"least_angstrom": 2.72, "mean_angstrom": 2.77, "film_atoms": 2, "film_atoms_near_the_least": 2, "near_means_within_angstrom": 0.35}}, "in_the_top_angstrom_of_a_cell_of_the_bare_face": "1 O", "area_angstrom2": 58.8, "film_principal_strains": [0.095, -0.0682], "angle_as_laid_between_film_shortest_in_plane_bond_and_face_shortest_repeat_degrees": 34.2, "k_mesh": [4, 3, 1], "crystals": ["RuO₂ is indexed in P42/mnm, with a = 4.467 Å, c = 3.104 Å, as DFT relaxed it. It started from the Crystallography Open Database's entry 9007541, which PET-MAD relaxed first.", "Al₃Sc is indexed in Pm-3m, with a = 4.079 Å, as DFT relaxed it. It started from the Materials Project's entry mp-2121, which PET-MAD relaxed first."], "structure_relaxed_by_PET_MAD": {"cell_angstrom": [[-6.317, 0.0, 0.0], [0.0, -9.311, 0.0], [0.0, 0.0, 28.16]], "elements": ["O", "O", "O", "Ru", "Ru", "Ru", "Ru", "Ru", "Ru", "O", "O", "O", "O", "O", "O", "O", "O", "O", "O", "O", "O", "Ru", "Ru", "Ru", "Ru", "Ru", "Ru", "O", "O", "O", "O", "O", "O", "O", "O", "O", "O", "O", "O", "Ru", "Ru", "Ru", "Ru", "Ru", "Ru", "O", "O", "O", "O", "O", "O", "O", "O", "O", "Al", "Al", "Al", "Al", "Al", "Al", "Sc", "Sc", "Al", "Al", "Al", "Al", "Al", "Al", "Sc", "Sc", "Al", "Al", "Al", "Al", "Al", "Al", "Sc", "Sc", "Al", "Al", "Al", "Al", "Al", "Al", "Sc", "Sc"], "positions_angstrom": [[-3.16, -6.209, 5.5], [-3.16, -3.105, 5.5], [-3.16, -0.001, 5.5], [-0.001, -6.209, 6.749], [-0.001, -3.105, 6.749], [-0.001, -0.002, 6.749], [-3.16, -4.657, 6.582], [-3.16, -1.553, 6.582], [-3.16, -7.761, 6.582], [-5.114, -4.657, 6.62], [-5.114, -1.553, 6.62], [-5.114, -7.761, 6.62], [-1.205, -4.658, 6.62], [-1.205, -1.554, 6.62], [-1.205, -7.761, 6.62], [-3.159, -6.208, 7.896], [-3.159, -3.104, 7.896], [-3.159, -0.001, 7.896], [-0.0, -6.208, 8.608], [-0.0, -3.104, 8.608], [-0.0, -0.0, 8.608], [-3.159, -6.208, 9.824], [-3.159, -3.104, 9.824], [-3.159, 0.0, 9.824], [0.0, -4.656, 9.824], [0.0, -1.552, 9.824], [0.0, -7.76, 9.824], [-1.929, -4.656, 9.824], [-1.929, -1.552, 9.824], [-1.929, -7.76, 9.824], [-4.388, -4.656, 9.824], [-4.388, -1.552, 9.824], [-4.388, -7.76, 9.824], [0.019, -6.203, 11.125], [-0.005, -3.12, 11.071], [0.002, 0.013, 11.063], [-3.185, -6.202, 11.776], [-3.202, -3.126, 11.698], [-3.186, -0.014, 11.766], [-0.06, -6.238, 13.218], [-0.06, -3.046, 13.119], [-0.097, -0.065, 13.095], [-3.197, -4.625, 12.924], [-3.224, -1.586, 12.904], [-3.135, -7.744, 12.894], [-5.132, -4.622, 13.263], [-5.121, -1.551, 12.993], [-5.1, -7.825, 13.225], [-1.257, -4.634, 13.127], [-1.337, -1.577, 12.941], [-1.248, -7.783, 13.009], [-3.375, -5.573, 14.786], [-3.362, -3.073, 14.551], [-3.096, -0.262, 14.548], [-7.829, -8.943, 15.384], [-4.787, -13.654, 15.08], [-9.081, -6.688, 15.994], [-6.264, -11.107, 15.444], [-6.52, -6.471, 15.828], [-9.6, -11.016, 15.746], [-4.828, -8.514, 15.146], [-7.946, -13.503, 15.153], [-4.831, -10.524, 17.836], [-7.873, -5.74, 18.049], [-6.39, -8.247, 17.878], [-9.569, -12.886, 17.906], [-9.53, -8.346, 17.95], [-6.18, -12.902, 17.712], [-7.888, -10.639, 17.979], [-4.722, -5.95, 18.016], [-4.775, -7.552, 20.304], [-7.933, -12.208, 20.304], [-9.512, -9.88, 20.304], [-6.354, -14.536, 20.304], [-6.354, -9.88, 20.304], [-9.512, -14.536, 20.304], [-7.933, -7.552, 20.304], [-4.775, -12.208, 20.304], [-7.933, -9.104, 22.66], [-4.775, -13.76, 22.66], [-9.512, -6.776, 22.66], [-6.354, -11.432, 22.66], [-6.354, -6.776, 22.66], [-9.512, -11.432, 22.66], [-4.775, -9.104, 22.66], [-7.933, -13.76, 22.66]]}, "structure_relaxed_by_DFT": {"cell_angstrom": [[-6.317, 0.0, 0.0], [0.0, -9.311, 0.0], [0.0, 0.0, 28.16]], "elements": ["O", "O", "O", "Ru", "Ru", "Ru", "Ru", "Ru", "Ru", "O", "O", "O", "O", "O", "O", "O", "O", "O", "O", "O", "O", "Ru", "Ru", "Ru", "Ru", "Ru", "Ru", "O", "O", "O", "O", "O", "O", "O", "O", "O", "O", "O", "O", "Ru", "Ru", "Ru", "Ru", "Ru", "Ru", "O", "O", "O", "O", "O", "O", "O", "O", "O", "Al", "Al", "Al", "Al", "Al", "Al", "Sc", "Sc", "Al", "Al", "Al", "Al", "Al", "Al", "Sc", "Sc", "Al", "Al", "Al", "Al", "Al", "Al", "Sc", "Sc", "Al", "Al", "Al", "Al", "Al", "Al", "Sc", "Sc"], "positions_angstrom": [[-3.16, -6.209, 5.5], [-3.16, -3.105, 5.5], [-3.16, -0.001, 5.5], [-0.001, -6.209, 6.749], [-0.001, -3.105, 6.749], [-0.001, -0.002, 6.749], [-3.16, -4.657, 6.582], [-3.16, -1.553, 6.582], [-3.16, -7.761, 6.582], [-5.114, -4.657, 6.62], [-5.114, -1.553, 6.62], [-5.114, -7.761, 6.62], [-1.205, -4.658, 6.62], [-1.205, -1.554, 6.62], [-1.205, -7.761, 6.62], [-3.159, -6.208, 7.896], [-3.159, -3.104, 7.896], [-3.159, -0.001, 7.896], [-0.0, -6.208, 8.608], [-0.0, -3.104, 8.608], [-0.0, -0.0, 8.608], [-3.159, -6.208, 9.824], [-3.159, -3.104, 9.824], [-3.159, 0.0, 9.824], [0.0, -4.656, 9.824], [0.0, -1.552, 9.824], [0.0, -7.76, 9.824], [-1.929, -4.656, 9.824], [-1.929, -1.552, 9.824], [-1.929, -7.76, 9.824], [-4.388, -4.656, 9.824], [-4.388, -1.552, 9.824], [-4.388, -7.76, 9.824], [0.006, -6.22, 11.102], [-0.012, -3.113, 11.064], [0.002, 0.013, 11.061], [-3.177, -6.199, 11.76], [-3.182, -3.138, 11.674], [-3.176, 0.006, 11.75], [-0.043, -6.235, 13.351], [-0.039, -3.037, 13.163], [-0.062, -0.105, 13.149], [-3.183, -4.634, 12.889], [-3.205, -1.6, 12.849], [-3.149, -7.717, 12.901], [-5.114, -4.628, 13.209], [-5.069, -1.565, 12.955], [-5.082, -7.843, 13.292], [-1.254, -4.628, 13.196], [-1.341, -1.587, 12.951], [-1.26, -7.801, 13.174], [-3.361, -5.582, 14.77], [-3.351, -3.102, 14.538], [-3.093, -0.257, 14.516], [-7.807, -8.928, 15.275], [-4.794, -13.686, 15.021], [-9.096, -6.714, 15.963], [-6.27, -11.143, 15.468], [-6.512, -6.491, 15.859], [-9.549, -11.025, 15.704], [-4.839, -8.562, 15.216], [-7.903, -13.522, 15.202], [-4.808, -10.542, 17.794], [-7.881, -5.763, 18.039], [-6.363, -8.257, 17.879], [-9.551, -12.902, 17.883], [-9.513, -8.354, 17.928], [-6.192, -12.914, 17.743], [-7.873, -10.651, 17.926], [-4.713, -5.955, 17.987], [-4.749, -7.556, 20.27], [-7.907, -12.212, 20.27], [-9.487, -9.884, 20.27], [-6.328, -14.54, 20.27], [-6.328, -9.884, 20.27], [-9.487, -14.54, 20.27], [-7.907, -7.556, 20.27], [-4.749, -12.212, 20.27], [-7.907, -9.108, 22.626], [-4.749, -13.764, 22.626], [-9.487, -6.78, 22.626], [-6.328, -11.436, 22.626], [-6.328, -6.78, 22.626], [-9.487, -11.436, 22.626], [-4.749, -9.108, 22.626], [-7.907, -13.764, 22.626]]}, "work_of_adhesion_is_capped": "The calculated work to part is larger than the metal's own work of cohesion, so the work of adhesion is the latter. The work to part is the interface's, and a margin of under about 0.1 J/m² doesn't settle which would break first.", "notes_on_the_results": {"known_limit": "There is no Hubbard U, and no spin unless the metal is a magnet, so the oxide's metal ions at the cut face may be poorly described. ", "warnings": ["The ceramic's top, from which the height is taken, is at its highest O, and 0.63 Å above the bare face's. Of the atoms in its outer 1 Å, 7 of 7 O have risen by 0.15 to 0.63 Å and 3 of 3 Ru have risen by 0.25 to 0.46 Å.", "By PET-MAD's energies of known phases, these two would react, by 1.68 eV an atom. This is their contact before any new phase has grown."]}, "run_times": ["search of a film's placings with PET-MAD (86 atoms): 94 s on 16 vCPUs (AMD EPYC).", "r²SCAN+rVV10 relaxation of a slab, 5 runs (32 to 86 atoms): 41 to 865 s each on 16 vCPUs (Intel Xeon)."]}